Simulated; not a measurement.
{"formula": "SrAl2Sn2", "space_group": "I4/mmm", "property": "plasma frequency and Fermi velocity", "method": {"name": "r²SCAN", "program": "The DFT code and BoltzTraP2 26.3.1", "known_error": "In our tests on 28 metals, its plasma frequencies missed the measured ones by 13% in the median and were mostly too high, most of all in the magnets Fe and FeSn, at 1.7 and 2.6 times the measured."}, "notes": ["BoltzTraP2 interpolated the bands from 380 irreducible k-points. The sums over the Fermi surface are at 300 K, without spin–orbit coupling. The plasma frequency is Drude's, unscreened. All electrons are taken to have one mean free path λ, which isn't calculated. Correlations that make electrons heavier are left out."], "caution": "The crystal's structure or ground state is in some doubt; see the notes after the results.", "values": {"plasma_frequency_eV": 6.4, "rms_fermi_velocity_1e5_m_per_s": 11.4, "resistivity_times_mean_free_path_1e-16_ohm_m2": 14.8, "lowest_plasma_frequency_eV": 2.31, "highest_plasma_frequency_eV": 7.66, "resistivity_times_mean_free_path_along_best_axis_1e-16_ohm_m2": 10.6, "resistivity_times_mean_free_path_along_worst_axis_1e-16_ohm_m2": 75.0}, "structure": {"cell": {"a": 5.031, "c": 10.449}, "sites": [["Sr", "2a", 0, 0, 0], ["Al", "4e", 0, 0, 0.3765], ["Sn", "4d", 0, 0.5, 0.25]], "relaxed_in": "r²SCAN", "starting_structure": "a calculated one from the Alexandria database"}, "ground_state": {"method": "r²SCAN", "program": "dft", "energy_above_hull_meV_per_atom": 93, "magnetic_order": "none"}, "notes_on_the_results": {"notes": ["The plasma frequency is 7.66 eV in the ab plane and 2.31 along c, with a root mean square of 6.40. On their own k-mesh, these sums have 0.32 states per eV and atom at the Fermi level.", "The resistivity times λ is 10.6 × 10⁻¹⁶ Ω m² in the ab plane and 75.0 along c, with a harmonic mean of 14.8.", "The remaining notes are on the crystal's structure and ground state.", "Another structure of this formula, one built by analogy with a form of SrAl₂Ge₂, in space group P-3m1, lies 47 meV per atom below the crystal."]}, "run_times": {"this_property": ["r²SCAN single point with band energies, 4 runs (5 atoms, 400 k-points): from 9 s (bands at 66 k-points) to 27 s (bands at 320 k-points) on 4 vCPUs (Intel Xeon), summing to 65 s.", "r²SCAN single point with band energies (5 atoms, 400 k-points, bands at 380 k-points): 5 s on 16 vCPUs (Intel Xeon).", "BoltzTraP2, band interpolation and Boltzmann transport, 3 runs (5 atoms, 4 bands): from 6 s (66 irreducible k-points) to 9 s (380 irreducible k-points) on 4 vCPUs (AMD EPYC), summing to 24 s.", "Together these used 7.3 vCPU-minutes."]}}